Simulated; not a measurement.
{"film": "amorphous In–Ta oxide (In:Ta = 5:1)", "defect": "an oxygen vacancy", "series": "Oxygen vacancies in amorphous In–Ta oxide (In:Ta = 5:1), from site to site", "method": "Plane-wave PAW DFT in our DFT code, at the one k-point (¼, ¼, ¼) and at the film's own fixed lattice. r²SCAN found the structures, with the middle of a smooth cutoff at 330 eV in the searches and then at 540 eV. HSE06, DD-PBE0 and HISS are single points at those structures, at 510 eV. DD-PBE0 has 1/ε∞ = 0.243 of exact exchange, by the film's calculated ε∞, and HISS is a double range-separated hybrid. An even number of electrons was relaxed without spin, and then tested for a lower magnetic state in r²SCAN, but in the hybrids' single points only at saddles with a narrow gap, and where Ta has about a fifth or more of r²SCAN's highest filled level. \"HSE06, relaxed\" is no single point, but has each structure converged again in HSE06. At each charge DFT relaxed starting structures about the site, and for a full shell that stayed there a learned potential proposed more. The lowest form at the site was taken, which needn't be the lowest in the cell. Where hops were searched, it then settled, step by step, into any lower minimum that it reaches with its electrons kept, either over less than 0.2 eV or, if that minimum is no hop away, by a way no higher than its lowest hop. Values are for the settled form unless they say otherwise. No search was made for single electrons on one or two Ta ions, which r²SCAN may not hold. A vacancy lies at that O site of the perfect film which is left over when all O are matched to those by the least movement, so it can move while trapped electrons stay on some of the same metals. An ionised one often settles at another site, and its main level then includes that move. Annealing, which wasn't done, would let an ionised one find lower sites and the glass close up further about it, and so raise its levels. Where no other start held two electrons, some moved metals or an O by 1 to 3 Å to make room for them, and how fast such a form arises is unknown. A formation energy has the Fermi level at the conduction edge, counts O from ½O₂ and H from ½H₂ at rest, and has Kumagai and Oba's correction for a charge's images. A level (q/q′) is the Fermi level at which those charges tie. Levels are counted from the same method's conduction edge in the perfect cell, with its atoms at rest, so a negative one is in the gap and a positive one in the band. That edge is at Γ, from a 2×2×2 mesh. Electrons that spread over more than a quarter of the atoms are the band's, and give no value. Atoms' shares and charges, lengths and harmonic wavenumbers are r²SCAN's. A free energy adds the ideal gas and three modes for each atom that comes or goes, and no other change in the film's vibrations or edges. To see whether the glass itself had relaxed, each full shell's form was undone, with any missing O put back in the best of up to 25 holes. A form one hop away wasn't, and may include such a gain. It's the end of one of the lowest few hops, and others may end lower. A metal counts as bonded to O and to H within 2.65 and 2.45 Å for In and 2.6 and 2.3 Å for Ta. A bond to O is broken or made if it passes that by 0.15 Å on both sides. Coordinates are in Å from the O, the vacant site, the H or the middle of two H.", "film's_making": "The film is modelled by 6 cubic and periodic cells of 160 atoms, with no surface and no hydrogen of their own. They're fully oxidised (In at +3, Ta at +5), so no cation dopes them, and they have no carriers. A learned potential cooled each from a melt, at 30 K/ps from 1,900 to 700 K, at no pressure. Its cations began mixed at random, and cells so small can't show whether they would separate. r²SCAN relaxed the cells to zero pressure, though a cube keeps a shear stress, mostly of 1 to 2 GPa, and aged them: it put a vacancy (neutral, and +2) or a proton at each O, or a hydride beside each metal atom, relaxed, undid that and relaxed again, and kept forms that were over 0.04 eV lower with no O–O or metal–metal bond. A wider search can still find lower ones. A sputtered or ALD film isn't made so, and its structure may differ.", "known_errors": "A random sample of defects was repeated, across some tens of amorphous oxides of In or Sn with various other cations. At the same structures, 34 r²SCAN levels differed in VASP by 0.03 eV, and 70 formation energies by 0.05 (root mean squares; 2 and 4% of the gap). From each method's conduction edge, 136 levels lay on average 0.53 eV higher in r²SCAN than in the RPA with G₀W₀'s edge, and 0.38 higher in HSE06 (20 and 14% of G₀W₀'s gap). DD-PBE0's and HISS's differed from the RPA's by 2 and 4% of it (root mean squares), though their gaps are 19 and 23% wider. None of those was a one-electron level, or that of a hydroxyl's own search. The following tests are of the same methods in amorphous In–Ga–Zn oxides, and not in this film. At 34 sites r²SCAN's search was repeated with twice the effort and another seed. Of their 60 forms, 49 kept their energy within 0.05 eV. Seven came out lower, by up to 0.4 eV (about 30% of r²SCAN's gap), and four higher, by up to 0.75. Forms in five compositions were relaxed again in cells eight times as large, in r²SCAN at the lower cutoff and with no new search. Some bare vacancies then gave their electrons to the band, and fell by 0.4 to 1.5 eV (30% of r²SCAN's gap or more), so the small cell can hold forms that a film wouldn't. They were all three neutral ones whose filled level lay within 0.3 eV of the conduction edge, three of 13 from there to 0.7, and seven of nine at +1 within 0.6, but none of 13 deeper forms. With electrons kept at the defect, 39 levels moved by 0.05 eV (root mean square; 4% of that gap), and 81 formation energies by 0.06, but 20 others, in which more than five atoms move over 0.5 Å, by 0.18 (15%). Where the ionised vacancy barely stays at its site, how far it settles depends on the search. ", "lab_check": "Nothing that this method gives for defects in this film has been checked against measurements. Against six measured amorphous oxides with Sn or Mg, HSE06's gaps were on average 31% too narrow, and HISS's and DD-PBE0's 12 and 15% off (root mean squares). What follows is of the same method in oxides of In, Ga and Zn alone. We found no measured thermodynamic level or formation energy of this defect in an amorphous film, so those and their trends with composition are unchecked. In crystalline ZnO, each method makes the vacancy deep, with no stable +1 charge, as is observed. Its filled level's depth there was 32% (1.0 eV) less than its absorption peak's energy in HSE06, which misses our bar of 0.8 eV, and 9 to 11% less in DD-PBE0 and HISS. With no bar set, 53 neutral vacancies' filled levels in amorphous InGaZnO₄ were compared with the mean optical depths of states in two sorts of transistor, which were put down to vacancies only by comparison with DFT. On average HSE06's were 17 and 31% too shallow, DD-PBE0's 36 and 13% too deep, and HISS's within 15%. HSE06's gap of amorphous InGaZnO₄ is 21% under measured ones, and DD-PBE0's and HISS's are 8 to 9% over.", "cell": {"atoms": "In50 Ta10 O100", "side_Å": 12.8, "film's_density_g/cm³": 7.25}, "site": "cell 4, site 99 (In3Ta), an O that was chosen at random, apart from its cell's others", "that_O_in_the_perfect_film": {"its_metals_(and_how_many_O_each_has)": "Ta at 2.15 Å (6 O), In at 2.17 Å (6 O), In at 2.18 Å (5 O), In at 2.22 Å (5 O)", "Bader_charge_e": -1.29, "electron's_potential_energy_over_the_mean_at_O_eV": -0.37, "atoms_within_3.5_Å_xyz": "O 0.00 0.00 0.00; Ta 2.13 0.24 -0.17; In -0.92 -1.37 -1.41; In -1.03 1.89 -0.37; In -0.12 -0.64 2.13; O 1.89 -1.08 1.30; O 1.49 1.47 -1.56; O 1.64 1.84 1.22; O -1.74 0.95 -2.03; O -1.01 2.05 1.71; O -0.68 -2.48 1.34; O -2.73 -1.07 -0.41; O 0.72 -2.98 -1.15; O 0.20 -0.83 -3.22; O 2.89 -0.95 -1.46"}, "cell's_gap_eV": {"r²SCAN": 1.68, "HSE06": 2.68, "DD-PBE0": 3.33, "HISS": 3.62, "HSE06, relaxed": 2.74}, "calculated_static_permittivity_in_the_correction": 18.8, "charges": [{"charge": "+2", "starting_structures": "27", "has_settled_at_another_O_site": {"its_metals_(and_how_many_O_each_has)": "Ta at 1.99 Å (6 O), In at 2.22 Å (5 O), In at 2.26 Å (7 O)", "Bader_charge_e": -1.28, "electron's_potential_energy_over_the_mean_at_O_eV": -0.21}, "from_the_chosen_site_Å": 2.53, "film's_change": {"furthest_move": "O by 1.88 Å", "move_over_0.5_Å": "9 O, 1 Ta and 1 In", "bonds_broken": "2 In–O and 1 Ta–O", "bonds_made": "7 In–O"}, "atoms_within_3.5_Å_xyz": "O -1.35 0.58 -1.20; O 0.91 -1.67 1.03; In -2.03 0.54 0.85; Ta 0.25 1.53 -1.72; O -0.14 2.47 0.12; In -0.51 -2.40 -0.47; O -2.41 -1.43 0.20; In 0.79 -0.41 2.75; O 1.99 1.86 -1.03; O -1.24 -0.04 2.69; O 0.98 0.14 -2.81; O -1.19 -2.02 -2.48; In 1.84 2.70 1.11", "formation_energy_eV": {"r²SCAN": 3.46, "HSE06": 3.56, "DD-PBE0": 4.16, "HISS": 4.57, "HSE06, relaxed": 3.57}, "of_which_the_images'_correction_in_r²SCAN_eV": 0.17, "a_lower_form_one_hop_away": {"hop": "the vacancy moves", "barrier_in_r²SCAN_eV": 0.47, "formation_energy_eV": {"r²SCAN": 3.27, "HSE06": 3.28, "DD-PBE0": 3.89, "HISS": 4.2, "HSE06, relaxed": 3.33}}, "formation_energy_at_the_chosen_site,_before_it_settles_eV": {"r²SCAN": 3.72, "HSE06": 3.77, "DD-PBE0": 4.38, "HISS": 4.82, "HSE06, relaxed": 3.81}}, {"charge": "+1", "starting_structures": "4, of which 4 gave electrons to the conduction band", "no_form": "r²SCAN found none here, and the hybrids weren't tried."}, {"charge": "0", "starting_structures": "68, of which 44 gave electrons to the conduction band and 8 went to another place or bonding", "trapped_electrons": {"of_the_highest_filled_level": "In with 3 O has 33% (and gains 0.94 e)"}, "film's_change": {"furthest_move": "In by 1.09 Å", "move_over_0.5_Å": "4 In and 5 O", "bonds_broken": "11 In–O", "bonds_made": "5 In–O"}, "atoms_within_3.5_Å_xyz": "In -0.70 -0.55 -1.05; In -0.10 -0.41 2.12; Ta 2.32 0.26 -0.15; O 1.73 -1.09 1.18; O -0.50 1.81 1.48; O 1.45 1.54 -1.19; O -1.56 1.39 -1.81; O -1.14 -2.16 1.59; In -1.32 2.65 -0.20; O 2.09 1.58 1.47; O -2.76 -0.99 -0.80; O 0.15 -0.90 -3.15; O 0.90 -3.11 -1.07; O 2.90 -0.99 -1.53", "trapped_electrons'_Kohn–Sham_level_eV": {"r²SCAN": -0.45, "HSE06": -0.92, "DD-PBE0": -1.54, "HISS": -1.34, "HSE06, relaxed": -1.02}, "formation_energy_eV": {"r²SCAN": 4.39, "HSE06": 4.02, "DD-PBE0": 4.03, "HISS": 4.35, "HSE06, relaxed": 4.01}}], "level_(+2/0)_from_the_conduction_edge_eV": {"r²SCAN": 0.47, "HSE06": 0.23, "DD-PBE0": -0.07, "HISS": -0.11, "HSE06, relaxed": 0.22}, "that_level_with_the_lower_forms_one_hop_away_eV": {"r²SCAN": 0.56, "HSE06": 0.37, "DD-PBE0": 0.07, "HISS": 0.07, "HSE06, relaxed": 0.34}, "stable_charge_at_the_conduction_edge,_before_any_hop": {"r²SCAN": "+2", "HSE06": "+2", "DD-PBE0": "0", "HISS": "0", "HSE06, relaxed": "+2"}, "those_methods_agree_on_it": false, "levels_with_every_charge_at_the_chosen_site_eV": {"(+2/0)": {"r²SCAN": 0.34, "HSE06": 0.13, "DD-PBE0": -0.17, "HISS": -0.24, "HSE06, relaxed": 0.1}}, "notes": ["At charge 0, r²SCAN's search found a way under 0.2 eV high on which it gives electrons to the conduction band.", "At charge 0, the first starts gave no form, so further ones moved metals or an O by 1 to 3 Å, and how fast this one arises is unknown.", "At charge 0, a start in which the vacancy went to another site lay 1.1 eV lower in the search.", "In DD-PBE0 and HISS, the other charge is the stable one after that hop."], "note_on_the_runs": "A run of rough relaxations has up to four, with the time of all and the steps of the longest.", "run_times": ["rough r²SCAN relaxations of a search, in our DFT code, 46 runs (159 to 160 atoms): 142 to 4,317 s each on 4 vCPUs (AMD EPYC, AMD EPYC 9755, Intel Xeon).", "relaxations with a learned potential, and not DFT, 2 runs (159 atoms): 8 s each on one shared H100.", "r²SCAN relaxation and single point, in our DFT code, 4 runs (159 to 160 atoms): 306 to 699 s each on 8 vCPUs (AMD EPYC, Intel Xeon).", "single points in HSE06, DD-PBE0, HISS, with the search for lower states, in our DFT code, 2 runs (159 atoms): 1,155 to 3,168 s each on 16 vCPUs (AMD EPYC, Intel Xeon).", "HSE06 relaxation and single point, in our DFT code, 2 runs (159 atoms): 424 to 968 s each on 16 vCPUs (AMD EPYC, Intel Xeon).", "single points in HSE06, DD-PBE0, HISS, with the search for lower states, in our DFT code, 2 runs (159 to 160 atoms): 43 to 71 s each on one H100.", "HSE06 relaxation and single point, in our DFT code, 2 runs (159 to 160 atoms): 26 to 29 s each on one H100.", "the molecule O₂ in each method, in our DFT code (2 atoms): 53 s on one H200.", "r²SCAN force constants by finite differences, in our DFT code (160 atoms): 222 s on 8 vCPUs (AMD EPYC).", "single points in r²SCAN, HSE06, DD-PBE0, HISS, with the search for lower states, in our DFT code (160 atoms): 166 s on one H100.", "single points in HSE06, with the search for lower states, in our DFT code (160 atoms): 59 s on one H100."]}